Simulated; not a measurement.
{"formula": "C28H20N6", "space_group": "P-1", "property": "electric field gradients and quadrupole couplings", "method": {"name": "r²SCAN+rVV10", "program": "dft", "known_error": "In our tests on 74 crystals, 83 quadrupole couplings of various elements lay typically 10% from the measured ones, and within 25% four times in five, though small ones can be far off."}, "notes": ["The gradients are for atoms at rest. Vzz is the tensor's principal value of largest size. A coupling is the size of eQVzz/h, for the isotope's tabulated quadrupole moment Q (Stone, IAEA, INDC(NDS)-0833, 2021). A site's number counts its element's sites in the structure's order.", "Our tests had no ²H, and no ¹⁴N in a molecule. Where water or a CH₃, NH₃ or NH₄ group turns, a measured coupling is an average, and can be far smaller."], "caution": "Some of these results are doubtful; see the notes after them.", "values": {"sites": {"C1": {"Vzz_1e21_V_per_m2": 2.92, "asymmetry": 0.22}, "C2": {"Vzz_1e21_V_per_m2": -2.15, "asymmetry": 0.83}, "C3": {"Vzz_1e21_V_per_m2": -1.92, "asymmetry": 0.52}, "C4": {"Vzz_1e21_V_per_m2": 2.82, "asymmetry": 0.14}, "C5": {"Vzz_1e21_V_per_m2": 2.9, "asymmetry": 0.14}, "C6": {"Vzz_1e21_V_per_m2": 3.45, "asymmetry": 0.39}, "C7": {"Vzz_1e21_V_per_m2": -3.3, "asymmetry": 0.04}, "C8": {"Vzz_1e21_V_per_m2": -1.87, "asymmetry": 0.52}, "C9": {"Vzz_1e21_V_per_m2": 0.76, "asymmetry": 0.75}, "C10": {"Vzz_1e21_V_per_m2": -3.85, "asymmetry": 0.03}, "C11": {"Vzz_1e21_V_per_m2": 1.88, "asymmetry": 0.26}, "C12": {"Vzz_1e21_V_per_m2": 3.0, "asymmetry": 0.08}, "C13": {"Vzz_1e21_V_per_m2": 3.04, "asymmetry": 0.09}, "C14": {"Vzz_1e21_V_per_m2": -3.32, "asymmetry": 0.03}, "H1": {"Vzz_1e21_V_per_m2": 2.82, "asymmetry": 0.07, "isotope": "2H", "quadrupole_coupling_size_MHz": 0.195, "highest_NQR_line_MHz": 0.15}, "H2": {"Vzz_1e21_V_per_m2": 2.85, "asymmetry": 0.06, "isotope": "2H", "quadrupole_coupling_size_MHz": 0.197, "highest_NQR_line_MHz": 0.151}, "H3": {"Vzz_1e21_V_per_m2": 2.74, "asymmetry": 0.08, "isotope": "2H", "quadrupole_coupling_size_MHz": 0.189, "highest_NQR_line_MHz": 0.146}, "H4": {"Vzz_1e21_V_per_m2": 2.84, "asymmetry": 0.05, "isotope": "2H", "quadrupole_coupling_size_MHz": 0.196, "highest_NQR_line_MHz": 0.15}, "H5": {"Vzz_1e21_V_per_m2": 2.6, "asymmetry": 0.05, "isotope": "2H", "quadrupole_coupling_size_MHz": 0.18, "highest_NQR_line_MHz": 0.137}, "H6": {"Vzz_1e21_V_per_m2": 2.75, "asymmetry": 0.03, "isotope": "2H", "quadrupole_coupling_size_MHz": 0.19, "highest_NQR_line_MHz": 0.144}, "H7": {"Vzz_1e21_V_per_m2": 2.76, "asymmetry": 0.04, "isotope": "2H", "quadrupole_coupling_size_MHz": 0.191, "highest_NQR_line_MHz": 0.145}, "H8": {"Vzz_1e21_V_per_m2": 2.91, "asymmetry": 0.05, "isotope": "2H", "quadrupole_coupling_size_MHz": 0.201, "highest_NQR_line_MHz": 0.153}, "H9": {"Vzz_1e21_V_per_m2": 2.9, "asymmetry": 0.04, "isotope": "2H", "quadrupole_coupling_size_MHz": 0.2, "highest_NQR_line_MHz": 0.152}, "H10": {"Vzz_1e21_V_per_m2": 2.65, "asymmetry": 0.05, "isotope": "2H", "quadrupole_coupling_size_MHz": 0.183, "highest_NQR_line_MHz": 0.139}, "N1": {"Vzz_1e21_V_per_m2": -8.35, "asymmetry": 0.1, "Vzz_axis": "towards a neighbouring C", "isotope": "14N", "quadrupole_coupling_size_MHz": 4.13, "highest_NQR_line_MHz": 3.2}, "N2": {"Vzz_1e21_V_per_m2": -8.16, "asymmetry": 0.09, "Vzz_axis": "towards a neighbouring C", "isotope": "14N", "quadrupole_coupling_size_MHz": 4.03, "highest_NQR_line_MHz": 3.11}, "N3": {"Vzz_1e21_V_per_m2": -8.58, "asymmetry": 0.05, "Vzz_axis": "towards a neighbouring C", "isotope": "14N", "quadrupole_coupling_size_MHz": 4.24, "highest_NQR_line_MHz": 3.23}}}, "structure": {"cell": {"a": 6.949, "b": 8.143, "c": 10.347, "alpha": 79.99, "beta": 77.73, "gamma": 71.41}, "sites": [["C", "2i", 0.0751, 0.2462, 0.1172], ["C", "2i", 0.0736, 0.4083, 0.1474], ["C", "2i", 0.0888, 0.136, 0.4766], ["C", "2i", 0.0968, 0.4918, 0.7736], ["C", "2i", 0.0965, 0.8129, 0.8299], ["C", "2i", 0.1141, 0.8356, 0.4586], ["C", "2i", 0.1806, 0.274, 0.4535], ["C", "2i", 0.2027, 0.9715, 0.4344], ["C", "2i", 0.2579, 0.1394, 0.0318], ["C", "2i", 0.2616, 0.626, 0.1368], ["C", "2i", 0.2634, 0.4672, 0.0913], ["C", "2i", 0.2676, 0.5516, 0.723], ["C", "2i", 0.2664, 0.7131, 0.7507], ["C", "2i", 0.4093, 0.9446, 0.3676], ["H", "2i", 0.0968, 0.3667, 0.7506], ["H", "2i", 0.0951, 0.9398, 0.8497], ["H", "2i", 0.201, 0.7092, 0.4268], ["H", "2i", 0.2283, 0.0246, 0.0103], ["H", "2i", 0.2848, 0.4864, -0.0179], ["H", "2i", 0.3019, 0.2139, 0.9378], ["H", "2i", 0.3923, 0.0932, 0.082], ["H", "2i", 0.3995, 0.4734, 0.6613], ["H", "2i", 0.3964, 0.7627, 0.709], ["H", "2i", 0.4016, 0.3654, 0.117], ["N", "2i", 0.2562, 0.3852, 0.4359], ["N", "2i", 0.2632, 0.7514, 0.1737], ["N", "2i", 0.4222, 0.0744, 0.6855]], "relaxed_in": "r²SCAN+rVV10", "starting_structure": "a measured one from the Crystallography Open Database"}, "ground_state": {"method": "r²SCAN+rVV10", "program": "dft", "energy_above_hull_meV_per_atom": 272, "magnetic_order": "none"}, "notes_on_the_results": {"notes": ["By Löwdin's projections, N1's p orbital along the axis of Vzz holds 1.49 electrons, and the two across it 1.09 each on average; N2's p orbital along the axis of Vzz holds 1.50 electrons, and the two across it 1.12 each on average; N3's p orbital along the axis of Vzz holds 1.49 electrons, and the two across it 1.08 each on average. These counts move charge from anions to cations, so they compare only between sites with like neighbours, and to about 0.03 electron. In our tests such counts followed large changes of a gradient, but not always those of about 10%.", "Where the asymmetry is near 1, Vzz's sign and axis say little.", "The remaining notes are on the crystal's structure and ground state.", "Its volume ends 9% smaller than in the measured structure from which it began. The calculation leaves out thermal and zero-point expansion.", "In our tests on crystals of molecules, so narrow a gap in r²SCAN+rVV10 was typically 25 to 40% narrower than HSE06's, which may itself be too narrow."]}, "run_times": {"this_property": ["r²SCAN+rVV10 single point with electric field gradients (54 atoms, 90 k-points): 23 s on 16 vCPUs (AMD EPYC).", "r²SCAN+rVV10 single point (54 atoms, 90 k-points): 42 s on 16 vCPUs (AMD EPYC).", "Together these used 17 vCPU-minutes."]}}